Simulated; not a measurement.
{"formula": "Mn3Ru3ZnP4", "space_group": "P-6m2", "property": "orbital make-up of the electronic states", "method": {"name": "r²SCAN, with Löwdin's projections of the states", "program": "our DFT code", "known_error": "In our tests on 61 crystals, our DFT code and VASP agreed within 0.05 eV on a centre and 1 point on a share nine times in ten, but another choice of orbitals often changes a share by 10 to 60% of itself, and typically moves a centre by 0.1 eV, or by 0.3 for an early metal's d and 0.7 for a metal's p."}, "notes": ["Our DFT code projects the states on free atoms' orbitals, made orthogonal by Löwdin's method, and our own script averages over energy, so counts and shares are approximate.", "A shell's centre is the mean energy of the middle 80% of its filled states, over all its element's atoms, and its marks are the means around their 10% and 90% points. Its count includes its share of the bonds, so a formally empty shell has one too.", "In our tests against measurement (in arXiv:1505.05245 and arXiv:2007.11150), r²SCAN put the d states of Zn and Cd 1.6 to 3.2 eV too high.", "Energies are from the Fermi level, and states are counted down to −12 eV, or −17 for Zn 3d and P 3p. A shell may have gaps between its marks, so its centre is a mean and needn't be a level. Weight in a distant band can pull a mark far out, and the centre too.", "Densities of states are of both spins, and are converged to about 5%, except beside narrow peaks and in dips. Those at the Fermi level are averaged over about 0.1 eV, so beside a steep edge they take in its tail.", "The rest of the states lies in shells that aren't named, such as most elements' outer s, or in no orbital, as between the atoms. Most metals' empty p shells aren't projected on, so their neighbours' counts and shares take in part of that weight.", "The remaining notes are on the crystal's structure and ground state.", "r²SCAN can give a metal moments that are too large, or that the real one lacks, and can choose the wrong order."], "structure": {"cell": {"a": 7.172, "c": 3.29}, "sites": [["Mn", "3j", 0.5433, 0.4567, 0], ["Ru", "3k", 0.1959, 0.8041, 0.5], ["Zn", "1a", 0, 0, 0], ["P", "1c", "1/3", "2/3", 0], ["P", "3k", 0.8244, 0.1756, 0.5]], "relaxed_in": "r²SCAN", "starting_structure": "a calculated one from the Open Quantum Materials Database"}, "values": {"filled_shells": {"Mn 3d": {"electrons_per_atom": 5.7, "centre_eV": -2.82, "lower_mark_eV": -5.2, "upper_mark_eV": -0.9}, "Ru 4d": {"electrons_per_atom": 7.4, "centre_eV": -3.19, "lower_mark_eV": -6.3, "upper_mark_eV": -1.0}, "Zn 3d": {"electrons_per_atom": 10.0, "centre_eV": -7.91, "lower_mark_eV": -8.1, "upper_mark_eV": -7.3}, "P 3p": {"electrons_per_atom": 3.7, "centre_eV": -5.19, "lower_mark_eV": -7.5, "upper_mark_eV": -1.9}}, "states_at_the_fermi_level_per_eV_per_atom": 0.54, "mean_states_per_eV_per_atom_in_ranges_from_the_fermi_level": {"−1.5 to 0 eV": 0.53, "−0.3 to 0 eV": 0.48, "0 to 0.3 eV": 0.5, "0 to 1.5 eV": 0.54}, "shares_at_the_fermi_level_percent": {"Ru 4d": 44, "Mn 3d": 28, "P 3p": 19, "the rest": 9}, "states_at_the_fermi_level_per_eV_per_atom_of_its_element": {"Mn 3d": 0.55, "Ru 4d": 0.86, "Zn 3d": 0.007, "P 3p": 0.27}}, "ground_state": {"method": "r²SCAN", "program": "our DFT code", "energy_above_hull_meV_per_atom": 67, "magnetic_order": "antiferromagnetic"}, "notes_on_the_results": {"notes": ["Within 1.5 eV of the Fermi level the density of states, per eV and atom and averaged over about 0.1 eV, is highest (0.89) at the lower end of that range. Within 1.5 eV of the Fermi level it is lowest (0.24) at −0.40 eV."]}, "run_times": {"this_property": ["Our DFT code, r²SCAN single point with density of states (22 atoms, 6×6×6 k-mesh, 1,210-point k-mesh for the density of states, spin-polarised): 2.7 min on 16 vCPUs (AMD EPYC)."]}}